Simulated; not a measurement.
{"formula": "CaTa2Ru3", "space_group": "P4/mmm", "property": "relaxed structure and formation energy", "method": {"name": "r²SCAN", "program": "dft", "known_error": "On alloys and other crystals with few anions or none in our tests, it missed measured formation enthalpies by 0.05 eV per atom and volumes by 1.5% on average. Its competing phases and elements may have used any of our builds. Put on one zero, their energies agreed within 0.13 meV per atom in nine of ten, but about one magnetic run in fifty ended in another state."}, "notes": ["A learned potential took the relaxation's first steps, and DFT finished it. No distortion of lower symmetry was looked for, except any that an order of spins or orbitals brings, so the crystal may be unstable against one.", "The values with spin–orbit coupling rest on a further run, with no atom moved. All the others leave it out.", "The hull is built from a list of measured and predicted phases of these elements, in the same method. Most of those were relaxed by a learned potential and then loosely by DFT, which in a few left the potential's cell as it was.", "In our tests the cohesive energies of 22 transition metals missed by 0.4 eV per atom on average, and a compound carries its elements' errors in proportion.", "The states at the Fermi level are averaged over about 0.1 eV.", "A label such as Ru1 counts that element's sites, in the structure's order.", "Our list of phases has no other structure of this formula, so none was compared."], "values": {"formation_energy_eV_per_atom": -0.344, "energy_above_hull_meV_per_atom": 0, "cohesive_energy_eV_per_atom": 6.49, "band_gap_eV": 0.0, "states_at_fermi_level_per_eV_per_atom": 0.28, "unenhanced_sommerfeld_coefficient_mJ_per_K2_per_mol_of_atoms": 0.65, "density_g_per_cm3": 11.38, "volume_Å3_per_atom": 17.16, "magnetic_order": "none", "formation_energy_with_spin_orbit_eV_per_atom": -0.349, "band_gap_with_spin_orbit_eV": 0.0, "states_at_fermi_level_with_spin_orbit_per_eV_per_atom": 0.27, "dimensions_of_bonding": 3, "is_polar": false, "nearest_neighbours_Å": {"Ta–Ru": 2.62, "Ca–Ru": 3.08}, "neighbours": {"Ca": "8 Ru at 3.08 Å, 4 Ca at 3.18 Å and 2 Ta at 3.44 Å", "Ta": "8 Ru (4 at 2.62 and 4 at 2.79 Å), 5 Ta (4 at 3.18 and 1 at 3.29 Å) and 1 Ca at 3.44 Å", "Ru1": "8 Ta at 2.79 Å and 6 Ru (2 at 2.99 and 4 at 3.18 Å)", "Ru2": "4 Ta at 2.62 Å, 5 Ru (1 at 2.99 and 4 at 3.18 Å) and 4 Ca at 3.08 Å"}, "lowest_mixture_of_other_formulas": [{"formula": "Ta3Ru5", "space_group": "Pbam", "share_of_atoms": 0.667, "formation_energy_eV_per_atom": -0.401, "structure_is_by_analogy": true}, {"formula": "TaRu", "space_group": "P2/m", "share_of_atoms": 0.167, "formation_energy_eV_per_atom": -0.429, "structure_is_from": "our own calculations"}, {"formula": "Ca", "share_of_atoms": 0.167}], "energy_above_that_mixture_meV_per_atom": -5}, "structure": {"cell": {"a": 3.18, "c": 10.176}, "sites": [["Ca", "1a", 0, 0, 0], ["Ta", "2g", 0, 0, 0.3382], ["Ru", "1d", 0.5, 0.5, 0.5], ["Ru", "2h", 0.5, 0.5, 0.2066]], "relaxed_in": "r²SCAN", "before_relaxation": {"source": "a calculated one from the Alexandria database", "space_group": "P4/mmm", "cell": {"a": 3.194, "c": 10.268}, "sites": [["Ca", "1a", 0, 0, 0], ["Ta", "2g", 0, 0, 0.3385], ["Ru", "1d", 0.5, 0.5, 0.5], ["Ru", "2h", 0.5, 0.5, 0.2057]]}}, "notes_on_the_results": {"notes": ["The formation energy is relative to fcc Ca, bcc Ta and hcp Ru.", "The relaxed crystal is itself among the listed phases, one from Alexandria.", "No lower state came from starting with parallel spins.", "It has no gap, as the valence and conduction bands overlap, by at least 0.53 eV.", "With spin–orbit coupling it has no gap, as the valence and conduction bands overlap by at least 0.50 eV. Without it there is none, as they overlap by at least 0.53 eV. The two overlaps come from different k-points, so a change in them needn't all be the coupling's."]}, "run_times": {"relaxation_and_ground_state": ["The learned potential PET-MAD, first guess at the structure, which DFT may not use (6 atoms): 11 s on 4 vCPUs (Intel Xeon).", "r²SCAN single point, 5 runs (6 atoms): from 4 s (324 k-points, light settings) to 21 s (864 k-points) on 4 vCPUs, summing to 45 s.", "r²SCAN relaxation (6 atoms, 384 k-points, 6 steps): 17 s on 4 vCPUs (Intel Xeon 6975P-C).", "r²SCAN relaxation (6 atoms, 864 k-points, 5 steps): 5 s on 16 vCPUs (Intel Xeon 6975P-C).", "r²SCAN single point with band energies, 4 runs (6 atoms, 432 k-points): from 4 s (bands at 19 k-points) to 19 s (bands at 207 k-points) on 4 vCPUs, summing to 48 s.", "r²SCAN single point with density of states (6 atoms, 243 k-points, 1,944-point k-mesh for the density of states): 11 s on 4 vCPUs (Intel Xeon 6975P-C).", "r²SCAN+SOC single point with density of states (6 atoms, 243 k-points, 1,944-point k-mesh for the density of states): 33 s on 4 vCPUs (Intel Xeon 6975P-C).", "r²SCAN+SOC single point with band energies (6 atoms, 243 k-points, bands at 12 k-points): 13 s on 4 vCPUs (Intel Xeon 6975P-C).", "Together these used 13 vCPU-minutes."]}}